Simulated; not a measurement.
{"formula": "Sn2TeBr2", "space_group": "R-3m", "property": "refractive index and optical absorption", "method": {"name": "r²SCAN+rVV10 by independent particles, moved to HSE06's gap, without excitons, local fields, phonons or spin–orbit coupling", "program": "dft", "known_error": "In our tests on 54 crystals with direct gaps over 1.2 eV, it missed the refractive index measured below the gap by 3% on average, while Abbe numbers were about a quarter too high, and absorption near the edge was often only half the measured."}, "notes": ["Local fields would lower the index and the absorption most for light polarised perpendicular to its layers. In our tests on four layered semiconductors, that index less the one within the layers was 0.2 to 0.6 too high, so a large birefringence may be half the real one, and a small one many times too small or of the wrong sign. If p, d or f levels of Te form a band edge, spin–orbit coupling mixes them, which can brighten a weak or forbidden transition, though not one that parity forbids, and can shrink the spread between polarisations.", "The onsets share the error of HSE06's gap. In our tests on 150 semiconductors to which it gave 1 to 4 eV, HSE06 missed the measured gap by 0.3 eV on average, and was up to about 1 eV too narrow in ionic ones.", "The remaining notes are on the crystal's structure and ground state.", "The gap in r²SCAN+rVV10 is typically 20 to 30% too narrow, by our tests.", "With spin–orbit coupling a gap in r²SCAN+rVV10 is usually too narrow, so it needn't be nearer the real one than the gap without."], "caution": "Some of these results are doubtful; see the notes after them.", "structure": {"cell": {"a": 4.389, "c": 29.721}, "sites": [["Sn", "6c", 0, 0, 0.3972], ["Te", "3a", 0, 0, 0], ["Br", "6c", 0, 0, 0.2155]], "relaxed_in": "r²SCAN+rVV10", "starting_structure": "a calculated one from the Alexandria database"}, "values": {"refractive_index_at_long_wavelengths": 3.27, "electronic_permittivity": 10.7, "refractive_index_at_589_nm": 4.3, "refractive_index_at_589_nm_by_polarisation": {"across c": 4.48, "along c": 3.92}, "birefringence_at_long_wavelengths": 0.177, "birefringence_at_589_nm": 0.559, "abbe_number": null, "onset_of_direct_absorption_at_1_per_μm_eV": 1.93, "onset_above_band_gap_eV": 0.37, "onset_of_direct_absorption_at_10_per_μm_eV": 2.27, "direct_absorption_at_589_nm_per_μm": 4.8, "efficiency_of_an_ideal_solar_cell_0.5_μm_thick_by_direct_absorption_percent": 21.9}, "ground_state": {"method": "r²SCAN+rVV10", "program": "dft", "energy_above_hull_meV_per_atom": 53, "magnetic_order": "none"}, "notes_on_the_results": {"notes": ["Every transition is moved up by 0.24 eV, which makes the least direct gap 1.56 eV, as in HSE06. That is also its band gap.", "The transition across r²SCAN+rVV10's least direct gap, at Γ, is weak: its Kane energy 2|p|²/m is 0.50 eV, as a mean over polarisations (0.00 across c and 1.5 along c). The first transition at that point whose mean Kane energy is 1 eV or more lies 0.72 eV higher.", "Direct absorption that is under 1 per μm, but can still matter in a thick piece, begins at the least direct gap of 1.56 eV.", "Some polarisation reaches 1 per μm at 1.77 eV, and at 1.95 eV all of them do, a spread of 0.18 eV. By axis, it is first reached at 1.95 eV across c and 1.77 eV along c.", "Up to 9 eV, the mean ε₂, smoothed by 0.1 eV, has peaks of 25 at 3.0 eV, 3.2 at 6.6 eV and 4.0 at 8.2 eV.", "Light of 589 nm lies above the direct gap, so the index there is the real part of a complex one, which we haven't tested and which can change fast with the wavelength. The mean index rises by 0.7749 from 656 to 486 nm, for an Abbe number of 4.3, which doesn't count, since the crystal absorbs at or near those wavelengths.", "Sunlight (AM1.5G) offers 26.9 mA/cm² above the band gap of 1.56 eV, of which a film 500 nm thick on a mirror, with no reflection at its front, absorbs 18.9. With only the radiative loss of a perfect absorber with that gap, a film's efficiency would be 21.9%.", "Spin–orbit coupling, which is left out, narrows the least direct gap by 0.14 eV, and may move the onsets by as much."]}, "run_times": {"this_property": ["HSE06 single point with band energies (5 atoms, 100 k-points, bands at 4 k-points): 11 s on 16 vCPUs (AMD EPYC).", "r²SCAN+rVV10 single point with independent-particle optics (5 atoms, 100 k-points, 59 bands, k·p interpolation between the k-points): 28 s on 4 vCPUs (Intel Xeon).", "r²SCAN+rVV10 single point with independent-particle optics (5 atoms, 100 k-points, 1 k-point for the optics, 9 empty bands): 14 s on 4 vCPUs (Intel Xeon).", "Together these used 5.7 vCPU-minutes."]}}